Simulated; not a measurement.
{"material": "amorphous Ta₀.₇Si₀.₃O₂.₃₅ on GaN", "family": "amorphous insulators on GaN and silicon carbide", "design": {"channel": "GaN", "host": "Ta", "guest": "Si", "share": 0.3, "nitrogen": 0}, "what": "one cell of amorphous Ta₀.₇Si₀.₃O₂.₃₅", "formula": "Ta22O73Si9", "method": "Quenched from the melt with the learned potential PET-MAD, which also gave the vibrations, and relaxed with its cell in r²SCAN (our DFT code). The gap with vibrations is from one snapshot, so its difference from the gap at rest is noisy. A gap is at Γ. It passes over one filled level for every 20 anions, and up to as many empty ones that are spread over fewer than ten atoms. The optical permittivity is from r²SCAN in VASP.", "check_against_measurements": {"summary": "Barriers for holes were compared with 18 photoemission values from three groups, mostly of simple oxides on GaN. A change of insulator within one group's values was 0.63 eV off, against 1.03 eV for predicting no change, but among the metal oxides alone it was hardly better than predicting no change. Barriers for electrons failed the same check (1.6 eV off, no better than no change), and oxynitrides, the interface's own dipole and the other properties are unchecked.", "properties": {"barrier for holes": {"bar": "missed, with an error in a change of 0.63 eV, where 0.5 was allowed and predicting no change gives 1.03", "least_change_taken_as_resolved": "0.65 eV"}}, "failed": {"barrier for electrons": "an error in a change of 1.63 eV, against a bar of 0.50 and 1.60 for predicting no change"}}, "known_limit": "Against 12 measured cases on GaN and SiC, ten of this method's conduction edges were within about 0.8 eV, as often high as low. MgO's was about 3 eV too low, and that of an oxide of Al and Ti 1.5 eV too high. So a change in the barrier for electrons between insulators was no better than predicting none.", "caveats": ["By our own rule, a cell is partly crystallised if its cations' strongest Bragg peak is over half a perfect crystal's. Glassy ones have 0.15 to 0.4 of it, and some lie between.", "The hybrid's gaps of these glasses can miss those of real films by about 2 eV either way. Silica's is 9.9 eV against a measured 8.9 (Afanas'ev and Stesmans, 2000), and MgO's barriers on GaN are 2.3 eV for holes and 0.1 for electrons, against a measured 1.2 and 2.8 (Supardan and colleagues, 2019)."], "quench_ps": 13.8, "partly_crystallised": false, "density_g_cm3": 5.364, "optical_permittivity_zz": 3.342, "gap_ev": {"r2scan": 4.15, "hse06": 5.246, "dielectric_dependent_pbe0": 6.488, "dielectric_dependent_pbe0_with_vibrations": 6.288}, "cations": {"Si": {"anions_around": 4.0, "median_bond_angstrom": 1.626}, "Ta": {"anions_around": 5.455, "median_bond_angstrom": 1.941}}, "largest_force_left_ev_angstrom": 0.049, "structure_from_learned_potential": {"lattice_angstrom": [[11.844, 0.0, 0.0], [0.0, 11.844, 0.0], [0.0, 0.0, 11.844]], "sites_fractional": [["Si", 0.1949, 0.7953, 0.9443], ["O", 0.7912, 0.2033, 0.2987], ["O", 0.751, 0.7374, 0.8887], ["Si", 0.8205, 0.9037, 0.1412], ["O", 0.9005, 0.0843, 0.5982], ["O", 0.5859, 0.4086, 0.5974], ["O", 0.1406, 0.0111, 0.2228], ["O", 0.4615, 0.4445, 0.0623], ["O", 0.3021, 0.6624, 0.4047], ["O", 0.0069, 0.5833, 0.1472], ["O", 0.741, 0.5295, 0.8138], ["O", 0.8406, 0.2391, 0.0317], ["O", 0.5402, 0.5051, 0.791], ["O", 0.7305, 0.8892, 0.2405], ["Ta", 0.4415, 0.3206, 0.5375], ["Si", 0.2097, 0.0114, 0.1036], ["O", 0.7975, 0.6827, 0.5083], ["O", 0.4027, 0.4663, 0.4764], ["Si", 0.2072, 0.9043, 0.6949], ["Ta", 0.6358, 0.9458, 0.3618], ["O", 0.8334, 0.4092, 0.1765], ["Si", 0.3578, 0.3774, 0.816], ["Ta", 0.7461, 0.2694, 0.1691], ["O", 0.0903, 0.9776, 0.6947], ["O", 0.2152, 0.8496, 0.8196], ["O", 0.5451, 0.0169, 0.2457], ["O", 0.237, 0.3158, 0.8207], ["Ta", 0.4032, 0.5567, 0.3218], ["O", 0.4477, 0.2835, 0.8624], ["O", 0.8917, 0.8434, 0.6346], ["O", 0.0067, 0.1811, 0.183], ["O", 0.9212, 0.513, 0.5877], ["Ta", 0.491, 0.0885, 0.1131], ["Ta", 0.7874, 0.0968, 0.9566], ["O", 0.0544, 0.6931, 0.5255], ["O", 0.0831, 0.3349, 0.6396], ["O", 0.3986, 0.4054, 0.2677], ["O", 0.3851, 0.4014, 0.6804], ["Ta", 0.5327, 0.1543, 0.8214], ["Si", 0.6665, 0.3636, 0.491], ["O", 0.9665, 0.2828, 0.4572], ["Si", 0.8742, 0.5271, 0.8253], ["Ta", 0.4883, 0.5525, 0.6494], ["Ta", 0.4367, 0.0604, 0.594], ["O", 0.9777, 0.0738, 0.3771], ["O", 0.501, 0.2059, 0.6569], ["Ta", 0.9057, 0.7473, 0.9318], ["O", 0.9244, 0.9736, 0.1908], ["O", 0.4982, 0.0663, 0.9535], ["Ta", 0.0815, 0.526, 0.0055], ["Ta", 0.9204, 0.6842, 0.6009], ["Ta", 0.8619, 0.1564, 0.4596], ["Ta", 0.0221, 0.4214, 0.5144], ["O", 0.1626, 0.5052, 0.5212], ["O", 0.6113, 0.3507, 0.1974], ["O", 0.8748, 0.7921, 0.081], ["O", 0.954, 0.8681, 0.8491], ["O", 0.0496, 0.3667, 0.0179], ["O", 0.552, 0.6989, 0.7228], ["O", 0.1113, 0.5035, 0.8494], ["O", 0.6249, 0.7939, 0.4034], ["O", 0.3711, 0.6183, 0.1818], ["O", 0.9232, 0.6455, 0.7615], ["O", 0.3062, 0.9917, 0.6544], ["O", 0.5185, 0.0201, 0.7292], ["O", 0.3454, 0.0201, 0.1235], ["O", 0.9431, 0.0681, 0.9848], ["Ta", 0.9315, 0.9733, 0.7125], ["O", 0.3038, 0.7191, 0.972], ["O", 0.5253, 0.6477, 0.9734], ["O", 0.7518, 0.964, 0.0361], ["O", 0.5136, 0.9889, 0.4791], ["O", 0.5733, 0.6154, 0.5301], ["O", 0.7182, 0.4701, 0.4237], ["O", 0.6778, 0.1854, 0.8608], ["O", 0.2147, 0.8046, 0.6024], ["O", 0.168, 0.1241, 0.0342], ["O", 0.8198, 0.0361, 0.8097], ["O", 0.7434, 0.0317, 0.4333], ["O", 0.0328, 0.2122, 0.855], ["O", 0.9235, 0.4069, 0.796], ["O", 0.5597, 0.294, 0.4312], ["Ta", 0.0273, 0.2009, 0.0221], ["Ta", 0.0802, 0.3496, 0.7948], ["O", 0.552, 0.5922, 0.3087], ["O", 0.9109, 0.5729, 0.9521], ["O", 0.3494, 0.4962, 0.8815], ["O", 0.1807, 0.8981, 0.0335], ["Ta", 0.6216, 0.6381, 0.848], ["O", 0.3609, 0.1844, 0.5086], ["Ta", 0.3787, 0.5812, 0.0167], ["Ta", 0.9002, 0.5313, 0.2464], ["O", 0.7559, 0.2665, 0.5227], ["Si", 0.4783, 0.3613, 0.1652], ["O", 0.7913, 0.6372, 0.2845], ["O", 0.9912, 0.4884, 0.3647], ["O", 0.0825, 0.7109, 0.957], ["O", 0.223, 0.5247, 0.0609], ["Si", 0.0137, 0.0595, 0.2476], ["O", 0.4372, 0.2321, 0.1391], ["O", 0.6555, 0.1525, 0.0911], ["Ta", 0.2236, 0.6543, 0.5395], ["Ta", 0.6755, 0.6371, 0.4096], ["O", 0.3396, 0.6204, 0.6422]]}, "structure_after_r2scan": {"lattice_angstrom": [[11.898, 0.081, 0.196], [0.081, 11.739, 0.017], [0.196, 0.017, 11.975]], "sites_fractional": [["Si", 0.1917, 0.7929, 0.9418], ["O", 0.791, 0.2054, 0.2976], ["O", 0.7437, 0.7331, 0.895], ["Si", 0.8224, 0.9045, 0.1387], ["O", 0.8993, 0.0796, 0.5916], ["O", 0.5892, 0.4107, 0.5975], ["O", 0.1419, 0.0115, 0.2164], ["O", 0.4506, 0.436, 0.0667], ["O", 0.3059, 0.6708, 0.408], ["O", 0.0027, 0.5797, 0.1428], ["O", 0.7343, 0.5178, 0.8345], ["O", 0.8401, 0.242, 0.0286], ["O", 0.5397, 0.503, 0.7898], ["O", 0.7342, 0.8963, 0.2415], ["Ta", 0.4455, 0.324, 0.5409], ["Si", 0.2121, 0.0107, 0.0972], ["O", 0.8081, 0.6804, 0.498], ["O", 0.4116, 0.4758, 0.4832], ["Si", 0.2062, 0.9051, 0.6951], ["Ta", 0.6372, 0.9513, 0.3634], ["O", 0.8334, 0.4094, 0.1785], ["Si", 0.3576, 0.3772, 0.8162], ["Ta", 0.7472, 0.2707, 0.1693], ["O", 0.0864, 0.9744, 0.6932], ["O", 0.2117, 0.8457, 0.817], ["O", 0.5422, 0.0138, 0.2471], ["O", 0.2374, 0.3162, 0.8169], ["Ta", 0.4055, 0.5617, 0.3263], ["O", 0.4455, 0.2815, 0.8624], ["O", 0.8828, 0.8411, 0.6371], ["O", 0.0034, 0.1796, 0.1735], ["O", 0.9236, 0.5082, 0.5874], ["Ta", 0.4928, 0.0849, 0.1153], ["Ta", 0.786, 0.101, 0.9566], ["O", 0.0584, 0.694, 0.542], ["O", 0.0878, 0.3382, 0.637], ["O", 0.4044, 0.4062, 0.2791], ["O", 0.3883, 0.4043, 0.6826], ["Ta", 0.536, 0.154, 0.8222], ["Si", 0.6689, 0.3657, 0.4897], ["O", 0.9724, 0.2793, 0.4579], ["Si", 0.8673, 0.5213, 0.83], ["Ta", 0.4908, 0.5567, 0.6513], ["Ta", 0.4365, 0.0635, 0.5995], ["O", 0.9747, 0.0708, 0.3673], ["O", 0.505, 0.2074, 0.6571], ["Ta", 0.8976, 0.744, 0.9304], ["O", 0.9299, 0.9695, 0.1814], ["O", 0.5062, 0.0676, 0.9561], ["Ta", 0.0794, 0.5272, 0.9995], ["Ta", 0.9173, 0.6815, 0.6023], ["Ta", 0.8641, 0.1556, 0.4566], ["Ta", 0.027, 0.4207, 0.5096], ["O", 0.1665, 0.5065, 0.5115], ["O", 0.6108, 0.3531, 0.1949], ["O", 0.871, 0.7878, 0.08], ["O", 0.9456, 0.8629, 0.844], ["O", 0.0485, 0.366, 0.0085], ["O", 0.5504, 0.6998, 0.7299], ["O", 0.1111, 0.5063, 0.8438], ["O", 0.6313, 0.8, 0.409], ["O", 0.3698, 0.6144, 0.1849], ["O", 0.9072, 0.6399, 0.7607], ["O", 0.3043, 0.9963, 0.6615], ["O", 0.517, 0.02, 0.7317], ["O", 0.3466, 0.0179, 0.1174], ["O", 0.9421, 0.0683, 0.9792], ["Ta", 0.9279, 0.9715, 0.7097], ["O", 0.2995, 0.7158, 0.9719], ["O", 0.5191, 0.642, 0.9777], ["O", 0.7558, 0.9642, 0.0345], ["O", 0.5143, 0.9941, 0.4827], ["O", 0.5837, 0.6203, 0.537], ["O", 0.7194, 0.4721, 0.4194], ["O", 0.6782, 0.1895, 0.8608], ["O", 0.2199, 0.8084, 0.6001], ["O", 0.1698, 0.123, 0.0267], ["O", 0.8207, 0.0407, 0.8086], ["O", 0.7426, 0.0358, 0.4331], ["O", 0.0377, 0.2086, 0.8485], ["O", 0.9235, 0.4034, 0.7965], ["O", 0.5644, 0.296, 0.4328], ["Ta", 0.0282, 0.1987, 0.0134], ["Ta", 0.0817, 0.35, 0.7907], ["O", 0.5515, 0.6042, 0.315], ["O", 0.9094, 0.57, 0.9513], ["O", 0.3496, 0.4943, 0.8851], ["O", 0.1805, 0.898, 0.0289], ["Ta", 0.6162, 0.6338, 0.853], ["O", 0.3616, 0.1908, 0.5172], ["Ta", 0.372, 0.5766, 0.022], ["Ta", 0.899, 0.5309, 0.2471], ["O", 0.7593, 0.269, 0.5203], ["Si", 0.4771, 0.359, 0.1716], ["O", 0.7896, 0.6413, 0.2796], ["O", 0.9886, 0.4902, 0.3648], ["O", 0.0788, 0.71, 0.9552], ["O", 0.2164, 0.5234, 0.0618], ["Si", 0.0131, 0.0581, 0.2386], ["O", 0.4386, 0.2276, 0.1518], ["O", 0.6575, 0.1522, 0.0924], ["Ta", 0.2273, 0.6549, 0.543], ["Ta", 0.6798, 0.641, 0.41], ["O", 0.3395, 0.6216, 0.6455]]}, "run_times": ["r²SCAN and HSE06 on the channel's crystal in our DFT code (4 atoms): 11 s on 16 vCPUs (Intel Xeon).", "melt, quench and vibrations of the glass with PET-MAD, 6 runs (104 atoms): 1,249 to 1,874 s each on 4 vCPUs (AMD EPYC, Intel Xeon).", "r²SCAN relaxation of the glass in our DFT code, 6 runs (104 atoms): 142 to 403 s each on 16 vCPUs (AMD EPYC, Intel Xeon).", "levels of the glass in our DFT code, once with HSE06 and twice with dielectric-dependent PBE0, 6 runs (104 atoms): 232 to 567 s each on 16 vCPUs (AMD EPYC, Intel Xeon).", "melt and quench of the insulator on the channel with PET-MAD, 10 runs (284 atoms): 684 to 1,584 s each on 16 vCPUs (AMD EPYC, Intel Xeon).", "r²SCAN relaxation of the stack in our DFT code, 10 runs (374 atoms): 424 to 780 s each on 16 vCPUs (AMD EPYC)."]}